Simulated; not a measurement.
{"material": "rock-salt MgO with 2 Sc for Mg and 1 Mg vacancy in 16 formula units, in the lowest arrangement found, stress-free", "wanted": "its permittivity, soft modes and gap, as a capacitor's dielectric", "series": ["rock-salt MgO with 2 M for Mg and 1 Mg vacancy in 16 formula units, in the lowest arrangement found, stress-free: M changes", "rock-salt MgO with n times 2 Sc for Mg and 1 Mg vacancy, in the lowest arrangement found, stress-free: the share changes", "rock-salt MgO with 2 Sc for Mg in 16 formula units, made neutral, in the lowest arrangement found, stress-free: what makes it neutral changes"], "method": "Plane-wave PAW DFT in VASP 6.6.1 (a patched build, r10), at 0 K and without spin, in a neutral periodic cell, Mg₁₃Sc₂O₁₆. It has a cutoff of 600 eV, mostly the GW potentials, a correction for Pulay stress, and 16 k-points, moved a quarter of a step off Γ. The learned potential PET-MAD relaxed all 7 distinct arrangements of the added and missing atoms. It then searched for distortions from 188 shaken starts, and PBEsol relaxed its lowest 6 minima and went on from the lowest. The arrangements had two searches, of which the second and longer favoured symmetric ones, and replaced the first only if PBEsol put it 3 meV per formula unit lower. Each functional relaxed the atoms and the lattice itself, and went on downhill wherever a vibration at Γ was unstable, alone or with a strain, whose stiffness was taken from the learned potential. So only distortions with this cell's period were tried. Force constants are by central differences: along all 90 directions in PBEsol, and along the soft and polar ones (7 in r²SCAN+rVV10 and 10 in the LDA) in the others, with PBEsol's between the rest. Optical permittivities and Born charges are by perturbation theory, which VASP doesn't have for meta-GGAs. So each permittivity that is labelled r²SCAN+rVV10 has that functional's structure and forces, but PBEsol's optical part and Born charges on that structure. For fields of 1 MV/cm, the atoms are relaxed at fixed strain under the field's forces on their zero-field Born charges, with the symmetry that the field leaves. Gaps are on a finer mesh through Γ. A hybrid's is for the r²SCAN+rVV10 structure, as PBEsol's gap there plus the hybrid's change from it on a coarse mesh. The dielectric-dependent hybrid is PBE0 with its share of exact exchange set to 1 over PBEsol's mean optical permittivity there.", "definitions": "Permittivities are relative and at fixed strain, for one domain with classical ions at 0 K, and have no part from moving walls, hopping defects or carriers. a, b and c are the conventional axes of the ideal rock-salt structure, as this cell deforms them. Where it shears them, values along a, b and c are along the three perpendicular directions that lie nearest to them. A mean is a third of the trace. A numerical range is for every force constant being 0.1 eV/Å² stiffer or softer, and a permittivity is given as over a value where a direction that carries a dipole is too flat to resolve. The permittivity between two fields is the change in electric displacement over the change in field, each applied to the relaxed cell. An axis's soft mode is the lowest transverse vibration that gives at least a tenth of the ions' permittivity along it, or else the one that gives most. Where several give about a tenth, a slight change in the forces can change which that is. A negative frequency is an imaginary one. A polar distortion is one that allows a polarisation which the ions on their ideal sites wouldn't, and may be only a dopant's off-centring. Shifts are from the nearest ideal sites, less the anions' mean shift. Their polarisation has no part from the electrons, and includes that of the atoms that move around a dopant or vacancy, which isn't ferroelectricity. Space groups hold within 0.012 Å, and coordinations are Hoppe's effective ones. A cell's framework is the bonds of the cations on Mg's sites, up to 1.3 times each one's mean length. The cell counts as its phase while it keeps most of the ideal framework's bonds, gains few others, and keeps roughly its shape, so it may be tilted, distorted, or rebuilt around a dopant.", "known_errors": ["Against measurements, where the first method is judged by marks that were set beforehand. In these checks alone, a cell with any polar distortion counts as having a 1/ε of 0, since none of the measured crystals is ferroelectric.", "1/ε of rock-salt oxides at room temperature, in r²SCAN+rVV10, PBEsol and the LDA: 4 values are off by a mean 20%, 32% and 29%, or with signs −18%, −32% and −27% (mark 20%). That passes.", "1/ε between undoped oxides or their axes, in r²SCAN+rVV10, PBEsol and the LDA: 20 changes are off by 23%, 24% and 26% of their mean size (mark 50%); the sign is right in 20, 20 and 20 of 20 (mark 80%). That passes. Scored again afterwards, with each polar cell's own permittivity: 20 changes are off by 24%, 26% and 26% of their mean size; the sign is right in 20, 19 and 20 of 20.", "1/ε with doping or alloying, in rutile, perovskites and MgO, where Al in rutile has only a sign, in r²SCAN+rVV10, PBEsol and the LDA: 7 changes are off by 132%, 122% and 136% of their mean size (mark 50%); the sign is right in 8, 5 and 7 of 10 (mark 80%). That misses. Scored again afterwards, with each polar cell's own permittivity: 7 changes are off by 62%, 72% and 63% of their mean size; the sign is right in 8, 6 and 7 of 10.", "The permittivity in a field has no check against measurements for such oxides.", "Undoped oxides' soft modes at room temperature, in r²SCAN+rVV10, PBEsol and the LDA: 11 values are off by a mean 17%, 27% and 15%, or with signs −14%, −27% and −9% (mark 15%). That misses.", "Undoped oxides' lattice constants at room temperature, in r²SCAN+rVV10, PBEsol and the LDA: 12 values are off by a mean 0.2%, 0.3% and 1.2%, or with signs −0.2%, −0.3% and −1.2% (mark 0.5%). That passes.", "Undoped oxides' optical permittivity, which for the first method is PBEsol's on its structure, in r²SCAN+rVV10, PBEsol and the LDA: 7 values are off by a mean 15%, 16% and 15%, or with signs 15%, 16% and 15% (mark 10%). That misses.", "Undoped oxides' gaps, mostly optical ones, in HSE06, the dielectric-dependent hybrid, r²SCAN+rVV10, PBEsol and the LDA: 18 values are off by a mean 8%, 6%, 29%, 42% and 40%, or with signs −2.6%, 3.0%, −29%, −42% and −40% (mark 10%); 11 changes are off by 38%, 20%, 38%, 48% and 43% of their mean size (mark 50%); the sign is right in 10, 11, 10, 9 and 10 of 11 (mark 80%). That passes.", "Measured films of about Mg₁₃Be₃O₁₆ have a permittivity of 18 (Lee and others), nearly twice MgO's, which this method misses: r²SCAN+rVV10 gives about 9.6, against MgO's 9.5.", "A finer k-mesh moved a soft mode's force constant by up to 0.1 eV/Å² in rutile, anatase and SrTiO₃, which is about 3% of a permittivity of 100, and 30% of one of 1,000. Equivalent axes can differ by as much. Four cases were repeated whole on finer meshes, which moved their gaps by under 1%.", "In the first 63 repeats in Quantum ESPRESSO, with other potentials, PBEsol's 1/ε differed by a median 3%. Soft crystals differed more: KTaO₃'s permittivity was about 330 here and 2,500 there, and BaO's 109 and 75.", "A doped cell is one arrangement, and not an average over them. So the arrangement, and the cell's shape, can decide the sign of a change, and of a trend with the share.", "The learned potential slightly favours polar forms. Of the first 135 cells that were searched again from another seed, two ended lower, by 1 and 4 meV per formula unit. "], "static_permittivity_along_a_b_c": {"r²SCAN+rVV10": [11.1, 11.1, 11.7], "PBEsol": [11.8, 11.8, 12.5], "LDA": [11.1, 11.1, 11.6]}, "mean_static_permittivity": {"r²SCAN+rVV10": 11.3, "PBEsol": 12.0, "LDA": 11.3}, "optical_permittivity_along_a_b_c": {"PBEsol on the r²SCAN+rVV10 structure": [3.43, 3.43, 3.43], "PBEsol": [3.43, 3.43, 3.43], "LDA": [3.39, 3.39, 3.39]}, "along c (the most polarisable axis in PBEsol)": {"static_permittivity's_numerical_range": {"r²SCAN+rVV10": [11.6, 11.8], "PBEsol": [12.3, 12.6], "LDA": [11.5, 11.7]}, "permittivity_between_fields_of_±1_MV_per_cm": {"r²SCAN+rVV10": 11.7, "PBEsol": 12.4, "LDA": 11.6}, "polarisation_gained_in_each_field_uC_per_cm2": {"r²SCAN+rVV10": [0.95, 0.95], "PBEsol": [1.01, 1.01], "LDA": [0.94, 0.94]}, "energy_stored_in_each_field_J_per_cm3": {"r²SCAN+rVV10": [0.47, 0.47], "PBEsol": [0.51, 0.51], "LDA": [0.47, 0.47]}}, "soft_mode_along_a_b_c_per_cm": {"r²SCAN+rVV10": [344, 344, 334], "PBEsol": [330, 330, 321], "LDA": [407, 407, 307]}, "its_share_of_the_ions'_permittivity": {"r²SCAN+rVV10": [0.11, 0.11, 0.11], "PBEsol": [0.11, 0.11, 0.13], "LDA": [0.14, 0.14, 0.12]}, "the_cell's_lowest_and_highest_optical_vibration_per_cm": {"PBEsol": [200, 635]}, "gap_eV": {"r²SCAN+rVV10": 5.33, "PBEsol": 4.59, "LDA": 4.74, "HSE06": 6.55, "dielectric-dependent hybrid": 7.73}, "dielectric-dependent_hybrid's_share_of_exact_exchange": 0.292, "space_group": {"r²SCAN+rVV10": "Fmm2, barely polar", "PBEsol": "Fmm2, barely polar", "LDA": "Fmm2, barely polar"}, "a_b_c_A": {"r²SCAN+rVV10": [4.216, 4.216, 4.246], "PBEsol": [4.233, 4.233, 4.265], "LDA": [4.186, 4.186, 4.215]}, "angles_deg": {"r²SCAN+rVV10": [90.0, 90.0, 89.9], "PBEsol": [90.0, 90.0, 90.0], "LDA": [90.0, 90.0, 89.9]}, "volume_per_formula_unit_A3": {"r²SCAN+rVV10": 18.86, "PBEsol": 19.11, "LDA": 18.47}, "mean_polar_shift_of_Mg_along_a_b_c_A": {"r²SCAN+rVV10": [-0.007, 0.007, 0.0], "PBEsol": [-0.007, 0.007, 0.0], "LDA": [-0.007, 0.007, 0.0]}, "polarisation_of_the_ions'_shifts_by_formal_charges_uC_per_cm2": {"r²SCAN+rVV10": 0.2, "PBEsol": 0.1, "LDA": 0.2}, "what_explains_them_in_r²SCAN+rVV10": {"by_element": {"Mg": {"mean_bond_A": 2.102, "shortest_bond_A": 1.97, "coordination": 5.9, "largest_shift_A": 0.12, "mean_PBEsol_born_charge_along_a_b_c_e": [2.0, 2.0, 2.0]}, "Sc": {"mean_bond_A": 2.088, "shortest_bond_A": 2.031, "coordination": 5.9, "largest_shift_A": 0.12, "mean_PBEsol_born_charge_along_a_b_c_e": [3.5, 3.5, 3.48]}, "O": {"largest_shift_A": 0.12, "mean_PBEsol_born_charge_along_a_b_c_e": [-2.07, -2.07, -2.06]}}, "framework's_bonds": {"ideal": 90, "lost": 0, "new": 0}, "valence_edge": {"over_the_mean_potential_at_the_oxygen_cores_eV": 121.53, "elements'_shares": {"O": 0.97}}, "conduction_edge": {"over_the_mean_potential_at_the_oxygen_cores_eV": 126.85, "elements'_shares": {"Sc": 0.82, "O": 0.15}}}, "changes": {"from": "rock-salt MgO, stress-free", "1000 over the mean static permittivity": {"r²SCAN+rVV10": -17.1, "PBEsol": -16.1, "LDA": -17.6, "methods_agree_on_the_sign": "yes"}, "the permittivity between fields of ±1 MV/cm along the most polarisable axis": {"r²SCAN+rVV10": 2.23, "PBEsol": 2.3, "LDA": 2.2, "methods_agree_on_the_sign": "yes"}, "the gap, in eV": {"r²SCAN+rVV10": -0.42, "PBEsol": -0.06, "LDA": -0.3, "HSE06": -0.11, "dielectric-dependent hybrid": -0.38, "methods_agree_on_the_sign": "yes"}}, "r²SCAN+rVV10_structure": {"cell_A": [[4.218, 4.218, 4.246], [4.218, 4.218, -4.246], [-4.213, 4.213, -4.246]], "fractional_positions": {"Mg": "0.2601 0.9899 0.7702; 0.0134 0.9868 0.0048; 0.2632 0.2366 0.0048; 0.0022 0.7519 0.7503; 0.9965 0.5063 0.4958; 0.4981 0.2478 0.7503; 0.2572 0.5093 0.2479; 0.2493 0.7479 0.4958; 0.5021 0.0007 0.4958; 0.7407 0.9928 0.2479; 0.7437 0.2535 0.4958; 0.4916 0.5086 0.0048; 0.7414 0.7584 0.0048", "Sc": "0.0022 0.2478 0.2543; 0.7397 0.5103 0.7294", "O": "0.9994 0.0000 0.4994; 0.9991 0.2509 0.7490; 0.9982 0.4993 0.9990; 0.5003 0.0142 0.9861; 0.2397 0.0103 0.2512; 0.5001 0.4853 0.5148; 0.0000 0.7500 0.2500; 0.2496 0.5004 0.7493; 0.2500 0.2506 0.4994; 0.5000 0.2500 0.2500; 0.7496 0.0004 0.7493; 0.4998 0.7502 0.7490; 0.2358 0.7497 0.9861; 0.7615 0.4885 0.2512; 0.7507 0.2518 0.9990; 0.7647 0.7499 0.5148"}}, "run_times": ["a search with the learned potential PET-MAD (31 atoms): 101 s on 16 vCPUs (AMD EPYC).", "a search with the learned potential PET-MAD (31 atoms): 105 s on 32 vCPUs (AMD EPYC).", "PBEsol relaxation in VASP, 7 runs (31 atoms): 84 to 162 s each on 32 vCPUs (AMD EPYC, Intel Xeon).", "PBEsol forces on displaced atoms in VASP, 4 runs (31 atoms): 425 to 706 s each on 32 vCPUs (AMD EPYC, Intel Xeon).", "r²SCAN+rVV10 relaxation in VASP (31 atoms): 613 s on 32 vCPUs (AMD EPYC).", "PBEsol permittivity and Born charges by perturbation theory in VASP, 2 runs (31 atoms): 369 to 575 s each on 32 vCPUs (Intel Xeon).", "r²SCAN+rVV10 forces on displaced atoms in VASP, 3 runs (31 atoms): 537 to 783 s each on 32 vCPUs (AMD EPYC, Intel Xeon).", "r²SCAN+rVV10 relaxation under constant forces in VASP (31 atoms): 473 s on 32 vCPUs (Intel Xeon).", "r²SCAN+rVV10 levels on a fine mesh in VASP (31 atoms): 171 s on 32 vCPUs (Intel Xeon).", "PBEsol relaxation under constant forces in VASP (31 atoms): 105 s on 32 vCPUs (AMD EPYC).", "PBEsol levels on a fine mesh in VASP, 2 runs (31 atoms): 131 to 156 s each on 32 vCPUs (AMD EPYC, Intel Xeon).", "LDA relaxation in VASP (31 atoms): 88 s on 32 vCPUs (AMD EPYC).", "LDA forces on displaced atoms in VASP, 4 runs (31 atoms): 78 to 235 s each on 32 vCPUs (AMD EPYC, Intel Xeon).", "LDA permittivity and Born charges by perturbation theory in VASP (31 atoms): 492 s on 32 vCPUs (AMD EPYC).", "LDA relaxation under constant forces in VASP (31 atoms): 180 s on 32 vCPUs (Intel Xeon).", "LDA levels on a fine mesh in VASP (31 atoms): 151 s on 32 vCPUs (AMD EPYC).", "HSE06 single point in VASP (31 atoms): 888 s on 32 vCPUs (Intel Xeon).", "dielectric-dependent hybrid single point in VASP (31 atoms): 711 s on 32 vCPUs (Intel Xeon)."]}